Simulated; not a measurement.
{"formula": "MgCdTe2", "space_group": "Cm", "property": "point defect", "of": {"defect": "In on Cd's site", "site": ["Cd", "2a", 0.7504, 0, 0.2471]}, "method": {"name": "DD-RSH-CAM supercell at one k-point, with the atoms held where r²SCAN+rVV10 left them after a search in PBEsol, and corrected for its size", "program": "VASP 6.6.1, with our DFT code for the band gap and the permittivities, and pydefect 0.10.1 for the correction", "known_error": "Seventeen donors' levels were 0.19 eV from measured ones on average, but the six deeper than 0.1 eV were 0.4 off and the worst 1.7."}, "notes": ["Charges from +1 to −1 were calculated, in a supercell of 48 atoms whose images lie 12.1 Å apart. There, at one mean-value k-point, away from Γ, VASP relaxed 13 defect structures with PBEsol, and then, with r²SCAN+rVV10, the best at each charge that the defect held. A relaxation stops, often at its first step in the second functional, once it is predicted to gain under 4 meV more in the first or 8 meV in the second, and that gain is counted. One that runs out of steps may have up to 50 meV left. The size correction (after Kumagai and Oba) uses a static permittivity of 8.6 to 8.7 by axis. Of two sites it is on the one that is lowest at a charge of +1, by 0.00 eV in PBEsol. Its other charges were started only there, and on another site its levels may differ.", "VASP then ran DD-RSH-CAM on four of the defect's structures and on the perfect cell, with the atoms held. Those are the states that were stable in r²SCAN or might become so, and the hybrid hasn't tested any other charge. The valence-band top is the perfect cell's highest level, moved by r²SCAN's step from its k-point to the true top, and the gap of 2.9 eV is DD-RSH-CAM's by our DFT code. These values leave out spin–orbit coupling, which narrows the ground state's gap by 0.25 eV. DD-RSH-CAM's share of exact exchange falls from 100% at short range to 17% at long range, which is the inverse of the crystal's electronic permittivity, and is half way between at 0.4 Å.", "The remaining notes are on the crystal's structure and ground state.", "The gap in r²SCAN+rVV10 is typically 20 to 30% too narrow, by our tests.", "With spin–orbit coupling a gap in r²SCAN+rVV10 is usually too narrow, so it needn't be nearer the real one than the gap without."], "caution": "Some of these results are doubtful; see the notes after them.", "structure": {"cell": {"a": 15.197, "b": 4.586, "c": 7.92, "beta": 100.07}, "sites": [["Mg", "2a", 0, 0, 0], ["Mg", "2a", 0.2507, 0, 0.7508], ["Cd", "2a", 0.5011, 0, 0.5003], ["Cd", "2a", 0.7504, 0, 0.2471], ["Te", "2a", 0.065, 0, 0.6922], ["Te", "2a", 0.3123, 0, 0.4398], ["Te", "2a", 0.5613, 0, 0.1826], ["Te", "2a", 0.814, 0, 0.9322]], "relaxed_in": "r²SCAN+rVV10", "starting_structure": "a calculated one from the Alexandria database"}, "values": {"host_band_gap_eV": 2.93, "stable_charges": [1, -1], "further_charges_may_be_stable": true, "transition_levels": [{"charges": "+1/-1", "above_valence_band_eV": 2.39, "below_conduction_band_eV": 0.54}]}, "ground_state": {"method": "r²SCAN+rVV10", "program": "our DFT code", "energy_above_hull_meV_per_atom": 2, "magnetic_order": "none"}, "notes_on_the_results": {"notes": ["As the Fermi level rises through the gap, the defect's charge goes from +1 to −1. (+1/−1) lies 2.39 eV above the valence-band top and 0.54 eV below the conduction-band bottom. It takes more than one electron at once, but there the charge 0 lies 0.02 eV higher, so near that a negative U isn't shown.", "Counting from the valence-band top, the study from r²SCAN+rVV10's energies, in HSE06's gap of 2.4 eV, has (+1/0) at 1.78 eV; (0/−1) unsettled at 2.21 eV. That puts (+1/0) 0.61 eV below HSE06's conduction-band bottom. That study's energy at a charge of 0 isn't plain r²SCAN's, whose self-interaction tends to spread a carrier. The trapped electron's energy is taken from its orbital, as calculated in the same structure without that carrier. Not all of that study's levels are settled.", "At a charge of +1, it has 4 Te at 2.80 Å, where Cd had 4 Te at 2.83 Å. At a charge of −1, it has 3 Te at 3.03 to 3.06 Å, 2 Mg at 3.18 to 3.22 Å and 1 Cd at 3.35 Å, where Cd had 4 Te at 2.83 Å (of which 1 Te is now 4.30 Å away), and lies 2.0 Å off the site.", "With self-interaction taken out, the study in r²SCAN traps an electron 0.61 eV from the conduction-band bottom, at a charge of 0. Methods can differ by half an eV or more on such a carrier, even on one structure.", "At a charge of −1 it has moved so far that it is really an interstitial beside a vacancy. Only the nearest neighbours are listed, so longer bonds may be left out."]}, "run_times": {"this_property": ["Our DFT code, r²SCAN DFPT permittivity and Born charges with their ground state (8 atoms, 72 k-points, further k-points of its own for the field's response): 49 s on 16 vCPUs (AMD EPYC).", "Our DFT code, RPA@r²SCAN dielectric matrix at one q-point with its ground state (8 atoms, 3 k-points, 1,133 empty bands, 150 eV screening cutoff): 35 s on 16 vCPUs (AMD EPYC).", "Our DFT code, DD-RSH-CAM single point (8 atoms, 36 k-points): 68 s on 16 vCPUs (AMD EPYC).", "Our DFT code, DD-RSH-CAM's screened stand-in single point with band energies (8 atoms, 36 k-points, bands at 1 k-point): 92 s on 16 vCPUs (AMD EPYC).", "Our DFT code, r²SCAN single point, 2 runs (8 atoms): 9 s (36 k-points) and 25 s (128 k-points) on 4 vCPUs.", "Our DFT code, r²SCAN single point with band energies (8 atoms, 36 k-points, bands at 100 k-points): 13 s on 16 vCPUs (AMD EPYC).", "Our DFT code, r²SCAN single point with band energies, 4 runs (8 atoms): from 8 s (36 k-points, bands at 10 k-points) to 24 s (80 k-points, bands at 4 k-points) on 4 vCPUs (AMD EPYC), summing to 51 s.", "Our DFT code, HSE06 single point with band energies (8 atoms, 36 k-points, bands at 1 k-point): 64 s on 16 vCPUs (AMD EPYC).", "Our DFT code, r²SCAN DFPT Γ-point phonons, permittivity and Born charges with their ground state (8 atoms, 72 k-points, further k-points of its own for the field's response): 1.8 min on 16 vCPUs (AMD EPYC).", "pydefect, finite-size charge corrections, 20 runs: 2 to 3 s each on 4 vCPUs (AMD EPYC), summing to 44 s.", "Its runs, timed or not, include those on the perfect crystal, and the semilocal search for the defect's structures."]}}